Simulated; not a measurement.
{"formula": "CaPaTaS6", "space_group": "P-31c", "property": "relaxed structure and formation energy", "method": {"name": "r²SCAN+rVV10", "program": "dft", "known_error": "On compounds of Pa to Cm in our tests, with or without rVV10, it missed over 50 measured formation enthalpies by 0.07 to 0.08 eV per atom and 147 volumes by 2.2% on average. Its competing phases and elements may have used any of our builds. Put on one zero, their energies agreed within 0.13 meV per atom in nine of ten, but about one magnetic run in fifty ended in another state."}, "notes": ["A learned potential took the relaxation's first steps, and DFT finished it. No distortion of lower symmetry was looked for, except any that an order of spins or orbitals brings, so the crystal may be unstable against one.", "The values with spin–orbit coupling rest on a further run, with no atom moved. All the others leave it out. With Pa to Cm we haven't tested the coupling's effect on the formation energy against measurement, and it can differ much between functionals and between programs.", "The hull is built from a list of measured and predicted phases of these elements, in the same method. Most of those were relaxed by a learned potential and then loosely by DFT, which in a few left the potential's cell as it was.", "In our tests the cohesive energies of 22 transition metals missed by 0.4 eV per atom on average, and a compound carries its elements' errors in proportion.", "In our tests the cohesive energies of Th to Cm missed by up to 1 eV per atom.", "Our list of phases has no other structure of this formula, so none was compared.", "Few compounds of Pa have been made, so a missing competing phase is likelier than usual.", "Protactinium has no stable isotope, so this crystal is radioactive.", "The gap in r²SCAN+rVV10 is typically 20 to 30% too narrow, by our tests."], "structure": {"cell": {"a": 6.556, "c": 11.89}, "sites": [["Ca", "2b", 0, 0, 0], ["Pa", "2c", "1/3", "2/3", 0.25], ["Ta", "2d", "2/3", "1/3", 0.25], ["S", "12i", 0.0213, 0.3744, 0.6299]], "relaxed_in": "r²SCAN+rVV10", "before_relaxation": {"source": "a calculated one from the Alexandria database", "space_group": "P-31c", "cell": {"a": 6.59, "c": 12.164}, "sites": [["Ca", "2b", 0, 0, 0], ["Pa", "2c", "1/3", "2/3", 0.25], ["Ta", "2d", "2/3", "1/3", 0.25], ["S", "12i", 0.0208, 0.3737, 0.6323]]}}, "values": {"formation_energy_eV_per_atom": -1.616, "energy_above_hull_meV_per_atom": 43, "cohesive_energy_eV_per_atom": 5.6, "band_gap_eV": 1.72, "gap_is_direct": false, "least_direct_gap_eV": 1.76, "density_g_per_cm3": 4.84, "volume_Å3_per_atom": 24.59, "magnetic_order": "none", "formation_energy_with_spin_orbit_eV_per_atom": -1.622, "band_gap_with_spin_orbit_eV": 1.65, "least_direct_gap_with_spin_orbit_eV": 1.69, "dimensions_of_bonding": 3, "is_polar": false, "nearest_neighbours_Å": {"Ta–S": 2.44, "Pa–S": 2.63, "Ca–S": 2.84}, "neighbours": {"Ca": "6 S at 2.84 Å [CaS₆ octahedron, angles 87 to 93°]", "Pa": "6 S at 2.63 Å [PaS₆ octahedron, angles 80 to 95°]", "Ta": "6 S at 2.44 Å [TaS₆ octahedron, angles 87 to 94°]", "S": "1 Ta at 2.44 Å, 1 Pa at 2.63 Å and 1 Ca at 2.84 Å"}, "shortest_distances_of_other_pairs_Å": {"Pa–Ta": 3.79}, "lowest_mixture_of_other_formulas": [{"formula": "Pa2S5", "space_group": "C2/c", "share_of_atoms": 0.389, "formation_energy_eV_per_atom": -1.776, "structure_is_from": "Alexandria"}, {"formula": "CaS", "space_group": "Fm-3m", "share_of_atoms": 0.222, "formation_energy_eV_per_atom": -2.485, "structure_is_from": "the Materials Project"}, {"formula": "TaS3", "space_group": "P2_1/m", "share_of_atoms": 0.222, "formation_energy_eV_per_atom": -0.964, "structure_is_from": "the Materials Project"}, {"formula": "TaS2", "space_group": "P6_3/mmc", "share_of_atoms": 0.167, "formation_energy_eV_per_atom": -1.209, "structure_is_from": "the Materials Project"}], "energy_above_that_mixture_meV_per_atom": 43}, "notes_on_the_results": {"notes": ["Through its 6 S, Ca shares corners with 6 Pa and 6 Ta. Through its 6 S, Pa shares edges with 3 Ta, and corners with 6 Ca. Through its 6 S, Ta shares edges with 3 Pa, and corners with 6 Ca.", "The formation energy is relative to fcc Ca, tetragonal Pa, bcc Ta and orthorhombic S₈.", "No moments survive from a start with parallel spins.", "The band gap is indirect, from Γ to a point near k = (0.48, 0.04, 0.44). The least direct gap lies at a point near k = (0.45, 0.09, 0.47). Here k is in the reciprocal axes of the conventional cell."]}, "run_times": {"relaxation_and_ground_state": ["The learned potential PET-MAD, first guess at the structure, which DFT may not use (18 atoms): 15 s on 4 vCPUs (Intel Xeon).", "r²SCAN+rVV10 single point, 2 runs (18 atoms): 11 s (18 k-points) and 41 s (32 k-points, spin-polarised) on 4 vCPUs (Intel Xeon).", "r²SCAN+rVV10 single point (18 atoms, 144 k-points): 10 s on 16 vCPUs (Intel Xeon).", "r²SCAN+rVV10 relaxation (18 atoms, 32 k-points, 5 steps): 13 s on 16 vCPUs (Intel Xeon).", "r²SCAN+rVV10 single point with band energies, 3 runs (18 atoms, 32 k-points): from 12 s (bands at 48 k-points) to 22 s (bands at 90 k-points) on 16 vCPUs (Intel Xeon), summing to 49 s.", "r²SCAN+rVV10 single point with band energies (18 atoms, 32 k-points, bands at 4 k-points): 21 s on 4 vCPUs (Intel Xeon).", "r²SCAN+rVV10+SOC single point with band energies (18 atoms, 18 k-points, bands at 11 k-points): 28 s on 16 vCPUs (Intel Xeon).", "Together these used 33 vCPU-minutes."]}}